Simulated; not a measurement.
{"formula": "CsCdCmTe3", "space_group": "Cmcm", "property": "relaxed structure and formation energy", "method": {"name": "r²SCAN+rVV10", "program": "dft", "known_error": "On compounds of Pa to Cm in our tests, with or without rVV10, it missed over 50 measured formation enthalpies by 0.07 to 0.08 eV per atom and 147 volumes by 2.2% on average."}, "notes": ["DFT took every step of the relaxation. No distortion of lower symmetry was looked for, except any that an order of spins or orbitals brings, so the crystal may be unstable against one.", "The values with spin–orbit coupling rest on a further run, with no atom moved and the spins started along c. All the others leave it out. With Pa to Cm we haven't tested the coupling's effect on the formation energy against measurement, and it can differ much between functionals and between programs.", "The hull is built from a list of measured and predicted phases of these elements, in the same method. Most of those were relaxed by a learned potential and then loosely by DFT, which in a few left the potential's cell as it was.", "In our tests the cohesive energies of Th to Cm missed by up to 1 eV per atom.", "The density takes Cm's mass number as 247.", "A label such as Te1 counts that element's sites, in the structure's order.", "Our list of phases has no other structure of this formula, so none was compared.", "Nearly all the compounds of Cm from which the hull is built are copies of like elements' compounds, so a missing competing phase is likelier than usual.", "Curium has no stable isotope, so this crystal is radioactive.", "Its gap is called direct or indirect in the zone of the magnetic cell, which is twice as large as the crystal's primitive cell and folds its bands.", "The gap in r²SCAN+rVV10 is typically 20 to 30% too narrow, by our tests.", "With spin–orbit coupling a gap in r²SCAN+rVV10 is usually too narrow, so it needn't be nearer the real one than the gap without.", "r²SCAN+rVV10 can choose the wrong magnetic order, or give one to a crystal that really has none."], "caution": "Some of these results are doubtful; see the notes after them.", "values": {"formation_energy_eV_per_atom": -1.254, "energy_above_hull_meV_per_atom": 0, "cohesive_energy_eV_per_atom": 3.55, "band_gap_eV": 1.96, "gap_is_direct": false, "least_direct_gap_eV": 2.02, "density_g_per_cm3": 6.43, "volume_Å3_per_atom": 37.69, "magnetic_order": "antiferromagnetic", "kind_of_order_is_decided_in_this_method": true, "net_moment_μB_per_formula_unit": 0.0, "formation_energy_with_spin_orbit_eV_per_atom": -1.238, "band_gap_with_spin_orbit_eV": 1.57, "dimensions_of_bonding": 3, "is_polar": false, "nearest_neighbours_Å": {"Cd–Te": 2.79, "Cm–Te": 3.16, "Cs–Te": 3.81}, "neighbours": {"Cs": "8 Te (2 at 3.81, 4 at 3.92 and 2 at 4.09 Å)", "Cd": "4 Te (2 at 2.79 and 2 at 2.87 Å) [CdTe₄ tetrahedron, angles 105 to 118°]", "Cm": "6 Te (4 at 3.16 and 2 at 3.17 Å) [CmTe₆ octahedron, angles 87 to 93°]", "Te1": "2 Cd at 2.87 Å (105° apart), 2 Cm at 3.17 Å and 2 Cs at 3.81 Å", "Te2": "1 Cd at 2.79 Å, 2 Cm at 3.16 Å and 3 Cs (2 at 3.92 and 1 at 4.09 Å)"}, "shortest_distances_of_other_pairs_Å": {"Cd–Cm": 3.81}, "lowest_mixture_of_other_formulas": [{"formula": "CsCmTe2", "space_group": "P6_3/mmc", "share_of_atoms": 0.667, "formation_energy_eV_per_atom": -1.583, "structure_is_by_analogy": true}, {"formula": "CdTe", "space_group": "F-43m", "share_of_atoms": 0.333, "formation_energy_eV_per_atom": -0.517, "structure_is_from": "the Materials Project"}], "energy_above_that_mixture_meV_per_atom": -27}, "structure": {"cell": {"a": 4.55, "b": 16.683, "c": 11.915}, "sites": [["Cs", "4c", 0, 0.2524, 0.25], ["Cd", "4c", 0, 0.5408, 0.25], ["Cm", "4a", 0, 0, 0], ["Te", "4c", 0, 0.9358, 0.25], ["Te", "8f", 0, 0.3734, 0.5486]], "relaxed_in": "r²SCAN+rVV10", "before_relaxation": {"source": "a guess, made by putting other elements into another crystal's structure, with its cell estimated from like compounds, by learned potentials and a fit to DFT's volumes", "space_group": "Cmcm", "cell": {"a": 4.597, "b": 17.11, "c": 12.011}, "sites": [["Cs", "4c", 0, 0.2496, 0.25], ["Cd", "4c", 0, 0.5361, 0.25], ["Cm", "4a", 0, 0, 0], ["Te", "4c", 0, 0.9343, 0.25], ["Te", "8f", 0, 0.3785, 0.5502]]}}, "notes_on_the_results": {"notes": ["Through its 4 Te, Cd shares edges with 4 Cm, and corners with 2 Cd (Cd–Te–Cd 105°). Through its 6 Te, Cm shares edges with 4 Cd and 2 Cm, and corners with 2 Cm (Cm–Te–Cm 140°). That count leaves out Cs.", "The formation energy is relative to bcc Cs, hcp Cd, antiferromagnetic distorted double hcp Cm and trigonal Te.", "The relaxed crystal is itself among the listed phases, one built by analogy with a form of CsSmCdTe₃.", "Its band edges weren't searched for again with spin–orbit coupling, so its gap with that may be too wide."]}, "run_times": {"relaxation_and_ground_state": ["r²SCAN+rVV10 single point, 8 runs (spin-polarised): from 29 s (12 atoms, 20 k-points, light settings) to 93 s (12 atoms, 24 k-points) on 4 vCPUs, summing to 7.8 min.", "r²SCAN+rVV10 single point, 5 runs (24 atoms, spin-polarised, light settings): from 24 s to 77 s (both of those: 12 k-points) on 16 vCPUs (Intel Xeon), summing to 3.6 min.", "r²SCAN+rVV10 single point (24 atoms, 48 k-points, spin-polarised): 7.1 min on 32 vCPUs (Intel Xeon).", "r²SCAN+rVV10 relaxation, 3 runs (spin-polarised): from 3.0 min (12 atoms, 24 k-points, 10 steps) to 11 min (24 atoms, 48 k-points, 3 steps) on 16 vCPUs (Intel Xeon), summing to 17 min.", "r²SCAN+rVV10 relaxation (24 atoms, 48 k-points, spin-polarised, 3 steps): 20 min on 32 vCPUs (Intel Xeon).", "r²SCAN+rVV10 single point with band energies, 4 runs (24 atoms, spin-polarised): from 69 s (8 k-points, bands at 12 k-points) to 7.0 min (48 k-points, bands at 54 k-points) on 16 vCPUs, summing to 20 min.", "r²SCAN+rVV10+SOC single point with band energies (24 atoms, 8 k-points, bands at 12 k-points): 15 min on 16 vCPUs (Intel Xeon).", "Together these used 30 vCPU-hours."]}}